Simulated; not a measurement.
{"formula": "CsKMoSe4", "space_group": "P2_1/m", "property": "spin–orbit splittings at the band edges", "method": {"name": "r²SCAN with spin–orbit coupling", "program": "dft", "known_error": "In our tests on 11 semiconductors with no atom heavier than tellurium, r²SCAN's split-off energies were typically 5% under the measured ones (in Carrier and Wei, arXiv:cond-mat/0403409), while its gaps are usually too narrow, and its spin splittings have had only one test against measurement (Sakano et al., arXiv:1205.3005)."}, "notes": ["The bands, and so the gap, were made self-consistent with spin–orbit coupling, with no atom moved.", "The crystal has an inversion, which with time reversal keeps every level twofold, so no band's spins are split.", "Coordinates of k are in the reciprocal axes of the conventional cell.", "The remaining notes are on the crystal's structure and ground state.", "The gap in r²SCAN+rVV10 is typically 20 to 30% too narrow, by our tests."], "values": {"r²SCAN_gap_without_the_coupling_eV": 1.32, "r²SCAN_gap_with_the_coupling_eV": 1.32, "valence_top_at": "zone-boundary point k = (0.5, 0, −0.5)", "conduction_bottom_at": "near k = (0.12, 0, 0.12)", "valence_spin_splitting_meV": 0, "valence_spin_splitting_coefficient_α_eV_Å": 0, "conduction_spin_splitting_meV": 0, "conduction_spin_splitting_coefficient_α_eV_Å": 0}, "structure": {"cell": {"a": 6.678, "b": 7.214, "c": 10.099, "beta": 107.34}, "sites": [["Cs", "2e", 0.2542, 0.25, 0.392], ["K", "2e", 0.6903, 0.25, 0.9859], ["Mo", "2e", 0.1221, 0.25, 0.7828], ["Se", "2e", 0.1978, 0.25, 0.0234], ["Se", "2e", 0.7643, 0.25, 0.675], ["Se", "4f", 0.271, 0.5078, 0.7147]], "relaxed_in": "r²SCAN+rVV10", "starting_structure": "a calculated one from the Alexandria database"}, "ground_state": {"method": "r²SCAN+rVV10", "program": "dft", "energy_above_hull_meV_per_atom": 2, "magnetic_order": "none"}, "notes_on_the_results": {"notes": ["Without the coupling, neither edge is a threefold level that lies clear of the other bands, so no split-off energy is given."]}, "run_times": {"this_property": ["r²SCAN single point (14 atoms, 24 k-points): 13 s on 4 vCPUs (Intel Xeon).", "r²SCAN single point (14 atoms, 90 k-points): 17 s on 16 vCPUs (Intel Xeon).", "r²SCAN single point with band energies, 3 runs (14 atoms, 24 k-points): from 17 s (bands at 36 k-points) to 26 s (bands at 77 k-points) on 16 vCPUs (Intel Xeon), summing to 68 s.", "r²SCAN+SOC single point with band energies (14 atoms, 24 k-points, with a search for the band edges over many further k-points): 34 s on 16 vCPUs (Intel Xeon).", "Together these used 33 vCPU-minutes."]}}